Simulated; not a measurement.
{"formula": "KGdS2", "space_group": "R-3m", "property": "band gap and magnetic moments under pressure", "method": {"name": "r²SCAN+rVV10, from cells of slightly less and more volume with the shape and atoms relaxed, at 0 K", "program": "dft", "known_error": "In our tests of r²SCAN on nine mostly stiff crystals without moments, the gap's dE/d ln V was on average 1.0 eV from the measured one and its dE/dP 7 meV per GPa, though a soft crystal's error per GPa can be many times that, and those tests say nothing of a magnet's slopes."}, "notes": ["The remaining notes are on the crystal's structure and ground state.", "The gap in r²SCAN+rVV10 is typically 20 to 30% too narrow, by our tests.", "r²SCAN+rVV10 can choose the wrong magnetic order, or give one to a crystal that really has none."], "structure": {"cell": {"a": 4.07, "c": 21.799}, "sites": [["K", "3a", 0, 0, 0], ["Gd", "3b", 0, 0, 0.5], ["S", "6c", 0, 0, 0.2353]], "relaxed_in": "r²SCAN+rVV10", "starting_structure": "a measured one from the Crystallography Open Database"}, "values": {"gap_slope_with_pressure_meV_per_GPa": -45.6, "gap_slope_with_log_volume_eV": 2.16, "least_direct_gap_slope_with_log_volume_eV": 2.16, "log_moment_slope_with_log_volume": 0.01, "hydrostatic_bulk_modulus_GPa": 47.5}, "ground_state": {"method": "r²SCAN+rVV10", "program": "dft", "energy_above_hull_meV_per_atom": 0, "band_gap_eV": 2.65, "magnetic_order": "antiferromagnetic"}, "notes_on_the_results": {"notes": ["With 2% less and more volume (steps of 0.02 in ln V), and the shape and atoms relaxed, in the same magnetic order, the pressure changes by +0.99 and −0.91 GPa, which is a bulk modulus of 47.5 GPa. Each 1% of volume changes a by 0.29% and c by 0.42%.", "The r²SCAN+rVV10 gap changes by −44 meV when squeezed and by +42 meV when stretched, so dE/d ln V is 2.16 eV and dE/dP is −45.6 meV per GPa.", "The gap stays direct, so the least direct gap has nearly the same slope.", "The integral of the spin density's size, which is 1.78 μB per atom, changes by −0.02% when squeezed and by +0.02% when stretched, so d ln m/d ln V is 0.01.", "The remaining notes are on the crystal's structure and ground state.", "An estimate puts this formula's other structure higher. It rests on a stored DFT result in the DFT code's r²SCAN, shifted by a fit to the scale of the DFT code's r²SCAN+rVV10. Only the shift depends on a structure that a learned potential relaxed."]}, "run_times": {"this_property": ["r²SCAN+rVV10 relaxation in a fixed cell, 7 runs (8 atoms, 200 k-points, spin-polarised): from 12 s (2 steps) to 21 s (3 steps) on 16 vCPUs (AMD EPYC), summing to 1.7 min.", "r²SCAN+rVV10 single point with band energies, 3 runs (8 atoms, 200 k-points, spin-polarised): from 11 s to 14 s (both of those: bands at 55 k-points) on 16 vCPUs (AMD EPYC), summing to 38 s.", "Together these used 37 vCPU-minutes."]}}